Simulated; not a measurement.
{"formula": "ZnAl4As4Se", "space_group": "R3m", "property": "Raman spectrum", "method": {"name": "harmonic modes at Γ, from force constants, Born charges and Raman tensors by perturbation theory in r²SCAN, with Placzek's formula for a powder's areas at 532 nm and 300 K, off resonance", "program": "The DFT code, with our own scripts for the modes, their symmetries and their areas", "known_error": "In our tests on 40 insulators, half of 110 measured Raman lines were met within 1.4%, and nine in ten within 7%; the line of largest area was the one that is measured strongest in 8 of 10 crystals (whose spectra we took from memory), and no efficiency was set against a measured one."}, "notes": ["Strongest means of largest area. Widths aren't calculated, and a narrow line may stand taller.", "Only a few kinds of bond are examined in naming a mode's motion, so it may also stretch others.", "The remaining notes are on the crystal's structure and ground state.", "The gap in r²SCAN is typically 20 to 30% too narrow, by our tests."], "caution": "Some of these results are doubtful; see the notes after them.", "values": {"lines_allowed_by_symmetry": 18, "strongest_line_cm-1": 361, "strongest_line_percent_of_area": 31, "strongest_line_efficiency_1e-9_per_cm_per_sr": 240, "total_efficiency_1e-9_per_cm_per_sr": 750, "lines": [{"frequency_cm-1": 48, "symmetry": "E", "area_percent_of_strongest": null, "kinetic_energy_and_motion": "Zn 32%, Se 29%, As 29%"}, {"frequency_cm-1": 53, "symmetry": "E", "area_percent_of_strongest": 5, "kinetic_energy_and_motion": "As 74%, Al 26%"}, {"frequency_cm-1": 69, "symmetry": "E", "area_percent_of_strongest": 2, "kinetic_energy_and_motion": "As 65%, Al 22%"}, {"frequency_cm-1": 77, "symmetry": "E", "area_percent_of_strongest": 1, "kinetic_energy_and_motion": "As 75%, Al 25%"}, {"frequency_cm-1": 113, "symmetry": "A1", "area_percent_of_strongest": 9, "kinetic_energy_and_motion": "As 63%, Zn 23%"}, {"frequency_cm-1": 119, "symmetry": "A1", "area_percent_of_strongest": 12, "kinetic_energy_and_motion": "As 52%, Se 27%, Al 20%"}, {"frequency_cm-1": 180, "symmetry": "E", "area_percent_of_strongest": 26, "kinetic_energy_and_motion": "Se 52%, Zn 48%"}, {"frequency_cm-1": 188, "symmetry": "A1", "area_percent_of_strongest": 25, "kinetic_energy_and_motion": "As 55%, Se 24%"}, {"frequency_cm-1": 202, "symmetry": "A1", "area_percent_of_strongest": 4, "kinetic_energy_and_motion": "As 74%, Se 19%"}, {"frequency_cm-1": 252, "symmetry": "A1", "area_percent_of_strongest": 63, "kinetic_energy_and_motion": "Zn 49%, As 47%; stretches Zn–As"}, {"frequency_cm-1": 351, "symmetry": "E", "area_percent_of_strongest": "<1", "kinetic_energy_and_motion": "Al 75%, As 25%"}, {"frequency_cm-1": 354, "symmetry": "E", "area_percent_of_strongest": "<1", "kinetic_energy_and_motion": "Al 74%, As 26%"}, {"frequency_cm-1": 355, "symmetry": "A1", "area_percent_of_strongest": 40, "kinetic_energy_and_motion": "Al 78%, As 20%"}, {"frequency_cm-1": 357, "symmetry": "E", "area_percent_of_strongest": 1, "kinetic_energy_and_motion": "Al 74%, As 26%"}, {"frequency_cm-1": 361, "symmetry": "E", "area_percent_of_strongest": 100, "kinetic_energy_and_motion": "Al 74%, As 26%"}, {"frequency_cm-1": 367, "symmetry": "A1", "area_percent_of_strongest": 3, "kinetic_energy_and_motion": "Al 93%"}, {"frequency_cm-1": 377, "symmetry": "A1", "area_percent_of_strongest": 8, "kinetic_energy_and_motion": "Al 83%, As 17%"}, {"frequency_cm-1": 391, "symmetry": "A1", "area_percent_of_strongest": 17, "kinetic_energy_and_motion": "Al 82%; stretches Al–Se"}], "optical_modes_by_where_symmetry_allows_them": {"Raman and infrared": "9A1 + 9E"}, "mean_electronic_permittivity": 7.87}, "structure": {"cell": {"a": 4.014, "c": 49.143}, "sites": [["Zn", "3a", 0, 0, 0], ["Al", "3a", 0, 0, 0.1986], ["Al", "3a", 0, 0, 0.3984], ["Al", "3a", 0, 0, 0.5984], ["Al", "3a", 0, 0, 0.7985], ["As", "3a", 0, 0, 0.0488], ["As", "3a", 0, 0, 0.2489], ["As", "3a", 0, 0, 0.4488], ["As", "3a", 0, 0, 0.8488], ["Se", "3a", 0, 0, 0.6476]], "relaxed_in": "r²SCAN", "starting_structure": "a calculated one, made by putting other elements into a structure from the Materials Project or the Crystallography Open Database and relaxing it with the learned potential PET-OMat"}, "ground_state": {"method": "r²SCAN", "program": "dft", "energy_above_hull_meV_per_atom": 4, "magnetic_order": "none"}, "notes_on_the_results": {"notes": ["Its lines under 50 cm⁻¹ aren't counted among the strongest, in the shares or in the efficiencies. They lie close to the laser's own line, and their areas go nearly as the inverse square of an unsure frequency. As calculated, and in percent of the strongest line above 50 cm⁻¹, the area is 10 at 48 cm⁻¹.", "For the three strongest lines above 50 cm⁻¹, the sites with at least 15% of the kinetic energy are: Al2 (19%), Al1 (19%), Al4 (18%) and Al3 (18%) in the E line at 361 cm⁻¹; Zn (49%) and As1 (41%) in the A1 line at 252 cm⁻¹; Al2 (38%), Al1 (17%) and Al3 (16%) in the A1 line at 355 cm⁻¹. An element's sites are numbered in the structure's order.", "With a least direct gap of only 2.14 eV in r²SCAN, the Raman strengths are rough, and in our test a gap of 1.2 eV gave ZnO the wrong strongest line. They grow fast as a gap narrows, so any error in the gap shows in them, and a laser of 2.33 eV that is near the real gap, or above it, gives other strengths, by resonance.", "Polar modes are given at their transverse frequencies, with only the Raman area that is scattered within about 15 cm⁻¹ of those. Their longitudinal and oblique waves scatter at other frequencies, up to 397 cm⁻¹, and are left out of the lines, the total and the shares.", "A separate calculation of its harmonic spectrum, by frozen waves, found no imaginary mode at its own wavevectors."]}, "run_times": {"this_property": ["r²SCAN DFPT Γ-point phonons, permittivity and Born charges with their ground state (10 atoms, 100 k-points, further k-points of its own for the field's response): 3.7 min on 4 vCPUs (Intel Xeon 6975P-C).", "r²SCAN DFPT Raman tensors and χ⁽²⁾ with their ground state (10 atoms, 49 k-points, 392-point k-mesh for the density and further k-points of its own for the field's response): 6.5 min on 16 vCPUs (AMD EPYC).", "Together these used 2.0 vCPU-hours."]}}